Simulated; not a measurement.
{"formula": "C5H7N9", "space_group": "Pc", "property": "orbital make-up of the electronic states", "method": {"name": "r²SCAN+rVV10, with Löwdin's projections of the states", "program": "our DFT code", "known_error": "In our tests on 61 crystals, our DFT code and VASP agreed within 0.05 eV on a centre and 1 point on a share nine times in ten, but another choice of orbitals often changes a share by 10 to 60% of itself, and typically moves a centre by 0.1 eV, or by 0.3 for an early metal's d and 0.7 for a metal's p."}, "notes": ["Our DFT code projects the states on free atoms' orbitals, made orthogonal by Löwdin's method, and our own script averages over energy, so counts and shares are approximate.", "A shell's centre is the mean energy of the middle 80% of its filled states, over all its element's atoms, and its marks are the means around their 10% and 90% points. Its count includes its share of the bonds, so a formally empty shell has one too.", "Energies are from the valence-band top, and states are counted down to −12 eV. A shell may have gaps between its marks, so its centre is a mean and needn't be a level. Weight in a distant band can pull a mark far out, and the centre too.", "The shares of the highest filled and the lowest empty state are means over any states that are degenerate with them. Those within 0.3 eV can differ, since a flatter band nearby can outweigh that state.", "The rest of the states lies in shells that aren't named, such as most elements' outer s, or in no orbital, as between the atoms.", "The remaining notes are on the crystal's structure and ground state.", "In a crystal of molecules, the gap in r²SCAN+rVV10 was typically 35 to 45% narrower than by G₀W₀ in our tests."], "caution": "Some of these results are doubtful; see the notes after them.", "structure": {"cell": {"a": 8.734, "b": 7.221, "c": 6.778, "beta": 103.26}, "sites": [["C", "2a", 0, 0.0163, 0], ["C", "2a", 0.0343, 0.3989, 0.6049], ["C", "2a", 0.4715, 0.3255, 0.5479], ["C", "2a", 0.8915, 0.1245, 0.4242], ["C", "2a", 0.9096, 0.3137, 0.4676], ["H", "2a", 0.2868, 0.2494, 0.318], ["H", "2a", 0.309, 0.0571, 0.9597], ["H", "2a", 0.3395, 0.4577, 0.9232], ["H", "2a", 0.4475, 0.0245, 0.8318], ["H", "2a", 0.5208, 0.3983, 0.0907], ["H", "2a", 0.6304, 0.1305, 0.6848], ["H", "2a", 0.672, 0.3615, 0.7626], ["N", "2a", 0.0977, 0.1222, 0.067], ["N", "2a", 0.1403, 0.4588, 0.7215], ["N", "2a", 0.3693, 0.2035, 0.4393], ["N", "2a", 0.4082, 0.015, 0.4557], ["N", "2a", 0.4409, 0.4952, 0.0209], ["N", "2a", 0.5966, 0.2657, 0.6829], ["N", "2a", 0.6946, 0.2705, 0.2459], ["N", "2a", 0.7551, 0.1028, 0.2848], ["N", "2a", 0.7842, 0.4006, 0.3527]], "relaxed_in": "r²SCAN+rVV10", "starting_structure": "a measured one from the Crystallography Open Database"}, "values": {"filled_shells": {"C 2p": {"electrons_per_atom": 2.4, "centre_eV": -5.48, "lower_mark_eV": -10.8, "upper_mark_eV": -1.4}, "H 1s": {"electrons_per_atom": 0.5, "centre_eV": -7.16, "lower_mark_eV": -9.8, "upper_mark_eV": -4.0}, "N 2p": {"electrons_per_atom": 3.6, "centre_eV": -3.92, "lower_mark_eV": -8.7, "upper_mark_eV": -0.5}}, "shares_within_0.3_eV_of_the_valence_band_top_percent": {"N 2p": 92, "H 1s": 3, "C 2p": 2, "the rest": 3}, "shares_within_0.3_eV_of_the_conduction_band_bottom_percent": {"N 2p": 51, "C 2p": 45, "H 1s": 1, "the rest": 3}, "shares_of_the_highest_filled_state_percent": {"N 2p": 92, "H 1s": 3, "C 2p": 2, "the rest": 3}, "shares_of_the_lowest_empty_state_percent": {"N 2p": 49, "C 2p": 48, "H 1s": 1, "the rest": 3}}, "ground_state": {"method": "r²SCAN+rVV10", "program": "our DFT code", "energy_above_hull_meV_per_atom": 252, "magnetic_order": "none"}, "notes_on_the_results": {"notes": ["What a shell has below the lowest energy that is counted, as in the 2s bands of N, O and F, is left out, so its count can be short. That limit may run through a band here, so the marks and centres of C 2p may depend on it.", "The remaining notes are on the crystal's structure and ground state.", "Its volume ends 6% smaller than in the measured structure from which it began. The calculation leaves out thermal and zero-point expansion."]}, "run_times": {"this_property": ["Our DFT code, r²SCAN+rVV10 single point with density of states (42 atoms, 48 k-points, 504-point k-mesh for the density of states): 1.7 min on 16 vCPUs (AMD EPYC)."]}}